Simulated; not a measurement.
{"formula": "Li2Pd", "space_group": "P6/mmm", "property": "optical response and colour of a metal", "method": {"name": "r²SCAN", "program": "dft", "known_error": "In our tests on 21 metals, its reflectance near 633 nm missed the measured one by 4 percentage points in the median, but by 19 to 28 in copper, TiN and AuAl₂, and in an earlier test by 38 in VN."}, "notes": ["The spectrum is that of independent particles, without local fields or spin–orbit coupling. The free electrons' damping isn't calculated, but taken as 0.1 eV. The transitions between bands are smeared by 0.1 eV, and their lifetimes, which would smooth peaks and dips, are left out.", "A reflectance is a flat surface's at normal incidence, and the colour is that of its mirror reflection in daylight. They and ε are means over polarisations. The film is free-standing and has that mean ε, and the sunlight is AM1.5G. The sphere is far smaller than the wavelength, and a value for a range is a mean over photon energy. The dip is the lowest clear local minimum from 390 to 750 nm, and its place is only rough.", "The lowest plasmon is taken as the first energy at which ε₁ rises through zero with an ε₂ under 2, or under 5 if that zero is sharp. The strongest peak of energy loss can lie far higher."], "structure": {"cell": {"a": 4.224, "c": 2.682}, "sites": [["Li", "2c", "1/3", "2/3", 0], ["Pd", "1b", 0, 0, 0.5]], "relaxed_in": "r²SCAN", "starting_structure": "a measured one from the Crystallography Open Database"}, "values": {"unscreened_plasma_energy_of_free_electrons_eV": 6.07, "least_unscreened_plasma_energy_over_polarisations_eV": 4.65, "polarisation_of_plasmon_and_onset": "along c", "lowest_plasmon_eV": 7.03, "interband_onset_eV": 1.1, "reflectance_percent": {"450 nm": 61, "550 nm": 62, "633 nm": 56, "650 nm": 56}, "permittivity_at_633_nm": {"ε1": 0.13, "ε2": 15}, "dip_in_reflectance": {"wavelength_nm": 650, "reflectance_percent": 56}, "interband_ε2": {"0.5 eV": 3.7, "0.75 eV": 6.0, "1 eV": 8.8, "1.25 eV": 13, "1.5 eV": 13, "2 eV": 16, "3 eV": 8.9, "5 eV": 2.3}, "colour_CIELAB": {"L*": 83, "a*": -4, "b*": 0, "C*": 4}, "sunlight_absorbed_by_an_opaque_piece_percent": 36, "daylight_through_a_10_nm_film_percent": 26, "width_of_hyperbolic_range_eV": 0.0, "absorption_of_a_small_sphere_in_water_um2_per_um3": {"400 to 700 nm": 20, "700 to 1350 nm": 6.1}, "mean_interband_ε2_from_800_to_2500_nm": 9.2}, "ground_state": {"method": "r²SCAN", "program": "dft", "energy_above_hull_meV_per_atom": 0, "magnetic_order": "none"}, "notes_on_the_results": {"notes": ["The free electrons' plasma energy is 6.07 eV (4.7 across c and 8.2 along c). The plasmon is given for light polarised along c, where the crystal conducts best. With the transitions between bands, the lowest plasmon lies at 7.03 eV, where that polarisation's ε₁ rises through zero and ε₂, with the free electrons' part, is 0.57. By axis, the lowest plasmons are: 7.36 eV (a zero at 0.99 eV is too damped) across c and 7.03 eV along c.", "Up to 8 eV, the mean ε₂ of the transitions between bands has a local peak of 18 at 2.2 eV. For light polarised along c, the ε₂ of the transitions between bands first reaches 1 at 1.10 eV. A clear window, in which it stays under 1 just above the plasmon, is looked for only where the plasmon lies under 5 eV.", "At 633 nm, by axis, ε is 6.0 + 18i across c and −12 + 9.0i along c. Depending on the polarisation, it reflects 48% across c and 73% along c, a contrast of 24 points by the unrounded values.", "The absorption of a small sphere of it in water has no strong, clear peak between 0.5 and 5 eV, but rises to 179 μm² per μm³ by 5 eV. The sphere's plasmon needs ε₁ near −3.5 and a small ε₂.", "From 1.30 eV to 2.17 eV, ε₁ is negative for one polarisation and positive for another, and that is the widest of several such stretches. But to count as hyperbolic it has to be larger in size than ε₂ in both, and no such range is 0.05 eV wide. Within that stretch it comes nearest at 1.92 eV, where ε is 5.7 + 17i across c and −12 + 8.8i along c."]}, "run_times": {"this_property": ["r²SCAN single point with independent-particle optics (3 atoms, 1,600 k-points, 19 empty bands): 62 s on 4 vCPUs (AMD EPYC)."]}}